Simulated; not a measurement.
{"formula": "Y2RhZn", "space_group": "P2_1/m", "property": "optical response and colour of a metal", "method": {"name": "r²SCAN", "program": "dft", "known_error": "In our tests on 21 metals, its reflectance near 633 nm missed the measured one by 4 percentage points in the median, but by 19 to 28 in copper, TiN and AuAl₂, and in an earlier test by 38 in VN."}, "notes": ["The spectrum is that of independent particles, without local fields or spin–orbit coupling. The free electrons' damping isn't calculated, but taken as 0.1 eV. The transitions between bands are smeared by 0.1 eV, and their lifetimes, which would smooth peaks and dips, are left out.", "A reflectance is a flat surface's at normal incidence, and the colour is that of its mirror reflection in daylight. They and ε are means over polarisations. The film is free-standing and has that mean ε, and the sunlight is AM1.5G. The sphere is far smaller than the wavelength, and a value for a range is a mean over photon energy.", "The lowest plasmon is taken as the first energy at which ε₁ rises through zero with an ε₂ under 2, or under 5 if that zero is sharp. The strongest peak of energy loss can lie far higher. Over 8 eV ε₁ often grazes zero, so the plasmon can be many eV wide, and another zero could have counted. Its energy hasn't been tested against measurement."], "caution": "The crystal's structure or ground state is in some doubt; see the notes after the results.", "structure": {"cell": {"a": 5.648, "b": 4.371, "c": 7.732, "beta": 111.1}, "sites": [["Y", "2e", 0.2127, 0.25, 0.4363], ["Y", "2e", 0.2287, 0.25, 0.9232], ["Rh", "2e", 0.6426, 0.25, 0.2836], ["Zn", "2e", 0.6523, 0.25, 0.7861]], "relaxed_in": "r²SCAN", "starting_structure": "a calculated one from the Alexandria database"}, "values": {"unscreened_plasma_energy_of_free_electrons_eV": 3.52, "least_unscreened_plasma_energy_over_polarisations_eV": 2.62, "polarisation_of_plasmon_and_onset": "in the direction in which the crystal conducts best", "lowest_plasmon_eV": 12.88, "interband_onset_eV": null, "reflectance_percent": {"450 nm": 48, "550 nm": 48, "633 nm": 55, "650 nm": 56}, "permittivity_at_633_nm": {"ε1": -4.4, "ε2": 14}, "interband_ε2": {"0.5 eV": 81, "0.75 eV": 54, "1 eV": 37, "1.25 eV": 30, "1.5 eV": 18, "2 eV": 14, "3 eV": 12, "5 eV": 5.1}, "plasmonic_quality_−ε1/ε2_at_633_nm": 0.31, "colour_CIELAB": {"L*": 76, "a*": 4, "b*": 1, "C*": 4}, "sunlight_absorbed_by_an_opaque_piece_percent": 39, "daylight_through_a_10_nm_film_percent": 33, "width_of_hyperbolic_range_eV": 0.0, "absorption_of_a_small_sphere_in_water_um2_per_um3": {"400 to 700 nm": 20, "700 to 1350 nm": 6.0}, "mean_interband_ε2_from_800_to_2500_nm": 41}, "ground_state": {"method": "r²SCAN", "program": "dft", "energy_above_hull_meV_per_atom": 8, "magnetic_order": "none"}, "notes_on_the_results": {"notes": ["The free electrons' plasma energy is 3.52 eV (4.1 along b, 3.7 at 7° from c and 2.6 nearly perpendicular to the bc plane). The plasmon is given for light polarised in the direction in which the crystal conducts best. That polarisation's ε₁ first rises through zero at 5.61 eV, but with an ε₂ of 4.4 that is too damped to count as a plasmon. With such a loss a zero counts only if its width is under a fifth of its energy, and this one's width is 2.85 eV. The lowest zero that is sharp, or has little loss, is the plasmon at 12.88 eV.", "For light polarised in the direction in which the crystal conducts best, the ε₂ of the transitions between bands is already over 1 at 0.3 eV, the lowest energy that is looked at, so no onset is given. A clear window, in which it stays under 1 just above the plasmon, is looked for only where the plasmon lies under 5 eV.", "The absorption of a small sphere of it in water has no strong, clear peak between 0.5 and 5 eV, but rises to 89 μm² per μm³ by 5 eV. The sphere's plasmon needs ε₁ near −3.5 and a small ε₂.", "From 0.3 eV, the lowest energy that is looked at, to 0.72 eV, ε₁ is negative for one polarisation and positive for another, and that is the widest of several such stretches. But to count as hyperbolic it has to be larger in size than ε₂ in both, and no such range is 0.05 eV wide. Within that stretch it comes nearest at 0.41 eV, where ε is −82 + 114i along b and 14 + 96i nearly perpendicular to the bc plane.", "The remaining notes are on the crystal's structure and ground state.", "Learned potentials relaxed some other structures of this formula and put them higher, and DFT didn't calculate them, so one may still be lower."]}, "run_times": {"this_property": ["r²SCAN single point with independent-particle optics (8 atoms, 324 k-points, 81 empty bands, k·p interpolation between the k-points): 28 min on 4 vCPUs (AMD EPYC)."]}}